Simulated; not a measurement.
{"formula": "Ba4Fe3O10", "space_group": "Cmce", "property": "magnetic ground state among collinear orders", "method": {"name": "r²SCAN+U (U = 2.5 eV on Fe)", "program": "dft", "known_error": "On oxides and halides with a U in our tests, it told rightly whether a magnet has a net moment or is an antiferromagnet in 158 of 184, missed measured ordered moments by 0.3 μB on average, and gave an order to 10 of 11 that really have none. Its competing phases and elements may have used any of our builds. Put on one zero, their energies agreed within 0.13 meV per atom in nine of ten, but about one magnetic run in fifty ended in another state."}, "notes": ["The moments are spins alone, and a site's is that within a sphere whose radius is about 0.4 of its atom's shortest bond.", "A label such as Fe1 counts that element's sites, in the structure's order.", "In our tests on oxides, the gap in r²SCAN with a U missed measured ones by 0.5 eV on average, and was about as often too wide as too narrow."], "caution": "Some of these results are doubtful; see the notes after them.", "values": {"magnetic_order": "ferrimagnetic", "kind_of_order_is_decided_in_this_method": false, "net_moment_μB_per_formula_unit": 6.0, "magnetisation_T": 0.29, "site_moments_μB": {"Fe1": -1.87, "Fe2": 3.34, "O1": 0.04, "O3": 0.08, "O4": 0.05}, "list_of_orders": [{"order": "spins opposed in all of the Fe1–Fe2 pairs at 2.58 Å, none of the Fe2–Fe2 pairs at 3.80 Å, all at 5.86 Å and none of the Fe1–Fe1 pairs at 7.06 Å", "energy_meV_per_magnetic_atom": -11.6}, {"order": "the ground state's order (spins opposed in all of the Fe1–Fe2 pairs at 2.58 Å, none of the Fe2–Fe2 pairs at 3.80 Å, none at 5.86 Å and none of the Fe1–Fe1 pairs at 7.06 Å)", "energy_meV_per_magnetic_atom": -11.5}, {"order": "spins opposed in half of the Fe1–Fe2 pairs at 2.58 Å, none of the Fe2–Fe2 pairs at 3.80 Å, all at 5.86 Å and none of the Fe1–Fe1 pairs at 7.06 Å", "energy_meV_per_magnetic_atom": -6.5}, {"order": "parallel spins", "energy_meV_per_magnetic_atom": 0}, {"order": "spins opposed in none of the Fe1–Fe2 pairs at 2.58 Å, all of the Fe2–Fe2 pairs at 3.80 Å, all at 5.86 Å and all of the Fe1–Fe1 pairs at 7.06 Å", "energy_meV_per_magnetic_atom": 98}]}, "structure": {"cell": {"a": 5.729, "b": 13.098, "c": 12.891}, "sites": [["Ba", "8f", 0, 0.0355, 0.361], ["Ba", "8f", 0, 0.2422, 0.1074], ["Fe", "4a", 0, 0, 0], ["Fe", "8f", 0, 0.1262, 0.8469], ["O", "8e", 0.25, 0.3774, 0.25], ["O", "8f", 0, 0.0287, 0.1467], ["O", "8f", 0, 0.2356, 0.3551], ["O", "16g", 0.22, 0.1017, 0.9685]], "relaxed_in": "r²SCAN+U (U = 2.5 eV on Fe)", "starting_structure": "a guess, made by putting other elements into another crystal's structure, and relaxing or resizing it with learned potentials"}, "ground_state": {"method": "r²SCAN+U", "program": "dft", "energy_above_hull_meV_per_atom": 13}, "notes_on_the_results": {"notes": ["By their coarse meshes of k-points, the list's energies can be several meV off.", "The magnetic order is undecided, since the lowest states are too close to rank with confidence. One of them has opposed spins and no net moment, and the values are for another. Spins are opposed in all of the Fe1–Fe2 pairs at 2.57 Å. The pairs that O bridges at over 140° are Fe–O–Fe at 3.80 Å (177°), all parallel.", "This is the lowest state found from 26 collinear starts. The list's distances and energies, per Fe, are from rougher runs with fewer k-points, on the structure relaxed from parallel spins. With the two compared states relaxed and with the full k-points, this state lies 12.4 meV per Fe below parallel spins. The order that is lowest in the list has no final run to set against this one, so the pattern of the opposed spins is in doubt. The list leaves out further states, from −6.4 up.", "The electrons with a U may settle in several states, and this is the lowest that a search found in this cell. A run that starts from free atoms' orbitals, with high parallel spins, ends instead in a metal. That lies 6 meV per atom above the lowest state that a search of the orbitals finds, with both on a starting guess that a learned potential had relaxed and DFT hadn't."]}}